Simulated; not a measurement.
{"formula": "Sr3IrGa3", "space_group": "C2/m", "property": "Mössbauer parameters", "of": {"nucleus": "193Ir"}, "method": {"name": "r²SCAN", "program": "dft", "known_error": "These runs use's own PAW data, which differ from the ground state's."}, "notes": ["Spin–orbit coupling is left out, which can move the gradients at and beside Ir. In our tests it moved some heavy elements' by next to nothing, and Bi's in Bi₂Se₃ by over half."], "structure": {"cell": {"a": 11.896, "b": 4.406, "c": 15.391, "beta": 109.84}, "sites": [["Sr", "4i", 0.0163, 0, 0.3878], ["Sr", "4i", 0.1092, 0, 0.9207], ["Sr", "4i", 0.246, 0, 0.2381], ["Ir", "4i", 0.2711, 0, 0.6109], ["Ga", "4i", 0.3136, 0, 0.4594], ["Ga", "4i", 0.4023, 0, 0.9222], ["Ga", "4i", 0.4501, 0, 0.7595]], "relaxed_in": "r²SCAN", "starting_structure": "a calculated one from the Alexandria database"}, "values": {"sites": {"Ir": {"isomer_shift_mm_per_s": 0.9, "quadrupole_splitting_mm_per_s": -2.17, "Vzz_1e21_V_per_m2": -12.8, "asymmetry": 0.79, "Vzz_axis": "towards a neighbouring Ga"}}}, "ground_state": {"method": "r²SCAN", "program": "dft", "energy_above_hull_meV_per_atom": 40, "magnetic_order": "none"}, "notes_on_the_results": {"notes": ["The parameters are for atoms at rest. Velocities are for the γ ray of 73 keV. The splitting has the sign of eQVzz, for the ground level's tabulated quadrupole moment Q of +751 mb (Stone, IAEA, INDC(NDS)-0833, 2021).", "By Löwdin's projections in the DFT code, Ir's d orbitals hold 8.18 electrons, and dxy + dx²−y² − (dxz + dyz)/2 − dz² is +0.05, with z along the axis of Vzz. These counts move charge from anions to cations, so they compare only between sites with like neighbours, and to about 0.03 electron. A positive imbalance makes Vzz more positive, but uneven p orbitals, which aren't counted, often outweigh it.", "The isomer shift is against Ir metal, from the density at the nucleus by a straight line that is fitted to the measured shifts of 7 sites. So few sites make the known error itself unsure, and five of them are complex ions, which we calculated in salts of our own choice."]}, "run_times": {"this_property": ["r²SCAN single point with electric field gradients (14 atoms, 540 k-points): 1.9 min on 16 vCPUs (Intel Xeon).", "r²SCAN single point with electric field gradients on a coarser k-mesh as a check (14 atoms, 288 k-points): 2.4 min on 4 vCPUs (Intel Xeon).", "r²SCAN single point (14 atoms, 288 k-points): 27 s on 16 vCPUs (AMD EPYC).", "Together these used 47 vCPU-minutes."]}}